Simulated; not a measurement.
{"formula": "CrW3O12", "space_group": "P1", "property": "electric field gradients and quadrupole couplings", "method": {"name": "r²SCAN", "program": "dft", "known_error": "In our tests on 74 crystals, 83 quadrupole couplings of various elements lay typically 10% from the measured ones, and within 25% four times in five, though small ones can be far off."}, "notes": ["The gradients are for atoms at rest. Vzz is the tensor's principal value of largest size. A coupling is the size of eQVzz/h, for the isotope's tabulated quadrupole moment Q (Stone, IAEA, INDC(NDS)-0833, 2021). A site's number counts its element's sites in the structure's order.", "Spin–orbit coupling is left out, which can move the gradients at and beside W. In our tests it moved some heavy elements' by next to nothing, and Bi's in Bi₂Se₃ by over half.", "We haven't compared a gradient at W1, W2 and W3 with measurement, so the known error doesn't cover it.", "The remaining notes are on the crystal's structure and ground state.", "The gap in r²SCAN is typically 20 to 30% too narrow, by our tests."], "caution": "Some of these results are doubtful; see the notes after them.", "values": {"sites": {"Cr": {"Vzz_1e21_V_per_m2": 4.78, "asymmetry": 0.4, "isotope": "53Cr", "quadrupole_coupling_size_MHz": 17.3, "highest_NQR_line_MHz": 8.89}, "W1": {"Vzz_1e21_V_per_m2": 20.7, "asymmetry": 0.02}, "W2": {"Vzz_1e21_V_per_m2": -27.3, "asymmetry": 0.83}, "W3": {"Vzz_1e21_V_per_m2": 9.06, "asymmetry": 0.63}, "O1": {"Vzz_1e21_V_per_m2": 3.84, "asymmetry": 0.42, "Vzz_axis": "at 21° to its shortest bond (to W)", "isotope": "17O", "quadrupole_coupling_size_MHz": 2.37, "highest_NQR_line_MHz": 0.689}, "O2": {"Vzz_1e21_V_per_m2": 2.76, "asymmetry": 0.8, "Vzz_axis": "at 28° to its shortest bond (to W)", "isotope": "17O", "quadrupole_coupling_size_MHz": 1.71, "highest_NQR_line_MHz": 0.467}, "O3": {"Vzz_1e21_V_per_m2": 3.53, "asymmetry": 0.39, "Vzz_axis": "at 24° to its shortest bond (to W)", "isotope": "17O", "quadrupole_coupling_size_MHz": 2.19, "highest_NQR_line_MHz": 0.637}, "O4": {"Vzz_1e21_V_per_m2": -4.46, "asymmetry": 0.54, "Vzz_axis": "at 81° to its shortest bond (to Cr)", "isotope": "17O", "quadrupole_coupling_size_MHz": 2.76, "highest_NQR_line_MHz": 0.789}, "O5": {"Vzz_1e21_V_per_m2": 4.32, "asymmetry": 0.03, "Vzz_axis": "at 29° to its shortest bond (to W)", "isotope": "17O", "quadrupole_coupling_size_MHz": 2.67, "highest_NQR_line_MHz": 0.802}, "O6": {"Vzz_1e21_V_per_m2": 5.36, "asymmetry": 0.12, "Vzz_axis": "at 15° to its shortest bond (to W)", "isotope": "17O", "quadrupole_coupling_size_MHz": 3.32, "highest_NQR_line_MHz": 0.992}, "O7": {"Vzz_1e21_V_per_m2": 5.54, "asymmetry": 0.02, "Vzz_axis": "at 20° to its shortest bond (to W)", "isotope": "17O", "quadrupole_coupling_size_MHz": 3.43, "highest_NQR_line_MHz": 1.03}, "O8": {"Vzz_1e21_V_per_m2": 2.29, "asymmetry": 0.35, "Vzz_axis": "at 35° to its shortest bond (to W)", "isotope": "17O", "quadrupole_coupling_size_MHz": 1.42, "highest_NQR_line_MHz": 0.416}, "O9": {"Vzz_1e21_V_per_m2": 3.32, "asymmetry": 0.16, "Vzz_axis": "at 16° to its shortest bond (to W)", "isotope": "17O", "quadrupole_coupling_size_MHz": 2.05, "highest_NQR_line_MHz": 0.613}, "O10": {"Vzz_1e21_V_per_m2": 3.06, "asymmetry": 0.47, "Vzz_axis": "towards a neighbouring W", "isotope": "17O", "quadrupole_coupling_size_MHz": 1.9, "highest_NQR_line_MHz": 0.547}, "O11": {"Vzz_1e21_V_per_m2": -4.13, "asymmetry": 0.87, "Vzz_axis": "at 81° to its shortest bond (to Cr)", "isotope": "17O", "quadrupole_coupling_size_MHz": 2.56, "highest_NQR_line_MHz": 0.692}, "O12": {"Vzz_1e21_V_per_m2": 5.13, "asymmetry": 0.71, "Vzz_axis": "at 17° to its shortest bond (to Cr)", "isotope": "17O", "quadrupole_coupling_size_MHz": 3.18, "highest_NQR_line_MHz": 0.881}}}, "structure": {"cell": {"a": 5.226, "b": 5.381, "c": 7.284, "alpha": 88.44, "beta": 89.94, "gamma": 90.11}, "sites": [["Cr", "1a", 0, 0, 0], ["W", "1a", 0.0127, 0.1208, 0.4999], ["W", "1a", 0.4882, 0.5011, 0.03], ["W", "1a", 0.4954, 0.623, 0.5312], ["O", "1a", 0.0766, 0.0767, 0.2668], ["O", "1a", 0.2016, 0.3456, 0.9892], ["O", "1a", 0.2163, 0.8072, 0.5711], ["O", "1a", 0.2714, 0.8592, 0.9802], ["O", "1a", 0.2862, 0.3048, 0.5644], ["O", "1a", 0.4299, 0.5905, 0.2765], ["O", "1a", 0.5778, 0.5771, 0.7829], ["O", "1a", 0.7022, 0.2602, 0.0708], ["O", "1a", 0.7228, 0.8685, 0.4945], ["O", "1a", 0.783, 0.3665, 0.4892], ["O", "1a", 0.8049, 0.7802, 0.064], ["O", "1a", 0.9179, 0.0669, 0.7876]], "relaxed_in": "r²SCAN", "starting_structure": "a calculated one from the Alexandria database"}, "ground_state": {"method": "r²SCAN", "program": "dft", "energy_above_hull_meV_per_atom": 60, "magnetic_order": "none"}, "notes_on_the_results": {"notes": ["By Löwdin's projections, O12's p orbital along the axis of Vzz holds 1.48 electrons, and the two across it 1.59 each on average; O6's p orbital along the axis of Vzz holds 1.55 electrons, and the two across it 1.68 each on average; O7's p orbital along the axis of Vzz holds 1.54 electrons, and the two across it 1.68 each on average. These counts move charge from anions to cations, so they compare only between sites with like neighbours, and to about 0.03 electron. In our tests an imbalance of under 0.2 electron followed the gradient poorly.", "Where the asymmetry is near 1, Vzz's sign and axis say little."]}, "run_times": {"this_property": ["r²SCAN single point with electric field gradients (16 atoms, 192 k-points): 18 s on 16 vCPUs (AMD EPYC).", "r²SCAN single point (16 atoms, 192 k-points): 23 s on 16 vCPUs (AMD EPYC).", "Together these used 11 vCPU-minutes."]}}